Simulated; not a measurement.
{"series": "A film of a wurtzite-type crystal (0001), 8 cation planes thick, at the polar bulk's lattice, between W(111) electrodes", "what_changes": "the film", "about": "These values are gathered from the members' own records, and the series may have further members that aren't given here. A pair of members is compared in the methods that have both. The methods disagree on it if two put it in opposite orders, each by more than any stated margin, and it's otherwise too close to tell if one is within that margin. Signs are counted likewise. A percentage is null where the mean size is within the margin. Agreement between methods doesn't show that they're right.", "quantities": [{"quantity": "the electron barrier at the top electrode, with the polarisation pointing towards it, with HSE06's band edges, in eV", "methods_and_checks": ["Each is a shorted, periodic stack at 0 K, relaxed in r²SCAN+rVV10 in VASP from one domain, with interfaces that the learned potential PET-MAD proposed. The other methods are single points on that structure. The electrodes are strained onto the film, by amounts and in cells that can differ between members. An alloy is one ordered arrangement. A stack with an electrode of pure Fe, Co or Ni has collinear spin, and any other has no spin, even if it's magnetic. A barrier is the distance from the Fermi level to the film's band edge, extrapolated to its outermost cations along the straight line of the electrostatic potential at its middle's atoms, whose slope is the field. In a polar (001) fluorite that line is fitted with a tail from each face, which falls to 31% a plane, so its field is the one that the middle would have without the faces' distortions. The values with HSE06's edges are r²SCAN+rVV10's, moved by HSE06's shift of the edge in the film's bulk, so for one bulk their changes are r²SCAN+rVV10's own. These ideal interfaces miss our marks against measured ones, which are rough, oxidised and full of defects. Our 52 barriers with HSE06's edges are a mean of 0.6 eV (28%) off, counting three that we couldn't calculate as wholly wrong, and their changes between electrodes 0.47 eV (94%), with 71% of signs right. In GaN the Fermi level always came out too near the valence band, by up to 1.2 eV. In our own tests, HSE06 in the whole stack differed from its edges alone by a mean of 0.15 eV, and by up to 0.7 (25%). An electrode twice as thick moved two stacks' barriers by up to 0.07 eV (3%), and Quantum ESPRESSO matched VASP's PBEsol barriers to a mean of 0.01 eV (under 1%). Faces of nearly the same energy can have very different barriers, and the search can miss a lower one. Between HfO₂, Hf₀.₅Zr₀.₅O₂ and ZrO₂ on one electrode, beyond the usual shift between those films, 30% of the barriers differed by over 0.25 eV (14% of their mean), and the worst by 2.5 eV, which can reverse the change on switching. So such a difference may come from the face that was found, and not from the film or electrode."], "members": [{"member": "AlN", "note": "Its cell has 75 Å², with an electrode strained by up to 4%.", "HSE06's edges on r²SCAN+rVV10's line-up": 2.63}, {"member": "Al₀.₈₆B₀.₁₄N", "note": "Its cell has 56 Å², with an electrode strained by up to 4%. The film is reconstructed at the face that the polarisation points towards, which can move a barrier by several tenths of an eV.", "HSE06's edges on r²SCAN+rVV10's line-up": 2.4}]}, {"quantity": "the electron barrier at the top electrode, with the polarisation pointing towards it, in eV", "methods_and_checks": ["Each is a shorted, periodic stack at 0 K, relaxed in r²SCAN+rVV10 in VASP from one domain, with interfaces that the learned potential PET-MAD proposed. The other methods are single points on that structure. The electrodes are strained onto the film, by amounts and in cells that can differ between members. An alloy is one ordered arrangement. A stack with an electrode of pure Fe, Co or Ni has collinear spin, and any other has no spin, even if it's magnetic. A barrier is the distance from the Fermi level to the film's band edge, extrapolated to its outermost cations along the straight line of the electrostatic potential at its middle's atoms, whose slope is the field. In a polar (001) fluorite that line is fitted with a tail from each face, which falls to 31% a plane, so its field is the one that the middle would have without the faces' distortions. These ideal interfaces miss our marks against measured ones, which are rough, oxidised and full of defects. Our 52 barriers with HSE06's edges are a mean of 0.6 eV (28%) off, counting three that we couldn't calculate as wholly wrong, and their changes between electrodes 0.47 eV (94%), with 71% of signs right. In GaN the Fermi level always came out too near the valence band, by up to 1.2 eV. In our own tests, HSE06 in the whole stack differed from its edges alone by a mean of 0.15 eV, and by up to 0.7 (25%). An electrode twice as thick moved two stacks' barriers by up to 0.07 eV (3%), and Quantum ESPRESSO matched VASP's PBEsol barriers to a mean of 0.01 eV (under 1%). Faces of nearly the same energy can have very different barriers, and the search can miss a lower one. Between HfO₂, Hf₀.₅Zr₀.₅O₂ and ZrO₂ on one electrode, beyond the usual shift between those films, 30% of the barriers differed by over 0.25 eV (14% of their mean), and the worst by 2.5 eV, which can reverse the change on switching. So such a difference may come from the face that was found, and not from the film or electrode."], "members": [{"member": "AlN", "note": "Its cell has 75 Å², with an electrode strained by up to 4%.", "r²SCAN+rVV10": 2.54, "PBEsol": 2.09, "LDA": 2.17, "RPBE": 2.18, "TASK": 3.31}, {"member": "Al₀.₈₆B₀.₁₄N", "note": "Its cell has 56 Å², with an electrode strained by up to 4%. The film is reconstructed at the face that the polarisation points towards, which can move a barrier by several tenths of an eV.", "r²SCAN+rVV10": 2.28, "PBEsol": 1.92, "LDA": 2.0, "RPBE": 1.98, "TASK": 2.98}], "agreement": {"margin": 0.05, "all methods": {"on_each_member's_sign": {"agree": 2, "disagree": 0}, "on_each_pair's_order": {"agree": 1, "disagree": 0}}, "PBEsol against r²SCAN+rVV10": {"on_each_member's_sign": {"agree": 2, "disagree": 0}, "on_each_pair's_order": {"agree": 1, "disagree": 0}, "mean_difference": -0.405, "mean_absolute_difference_as_percent_of_the_mean_size": 16.8, "mean_absolute_difference_in_changes_between_members_as_percent_of_their_mean_size": 34.6}, "LDA against r²SCAN+rVV10": {"on_each_member's_sign": {"agree": 2, "disagree": 0}, "on_each_pair's_order": {"agree": 1, "disagree": 0}, "mean_difference": -0.325, "mean_absolute_difference_as_percent_of_the_mean_size": 13.5, "mean_absolute_difference_in_changes_between_members_as_percent_of_their_mean_size": 34.6}, "RPBE against r²SCAN+rVV10": {"on_each_member's_sign": {"agree": 2, "disagree": 0}, "on_each_pair's_order": {"agree": 1, "disagree": 0}, "mean_difference": -0.33, "mean_absolute_difference_as_percent_of_the_mean_size": 13.7, "mean_absolute_difference_in_changes_between_members_as_percent_of_their_mean_size": 23.1}, "TASK against r²SCAN+rVV10": {"on_each_member's_sign": {"agree": 2, "disagree": 0}, "on_each_pair's_order": {"agree": 1, "disagree": 0}, "mean_difference": 0.735, "mean_absolute_difference_as_percent_of_the_mean_size": 30.5, "mean_absolute_difference_in_changes_between_members_as_percent_of_their_mean_size": 26.9}}}, {"quantity": "the electron barrier at the top electrode, with the polarisation pointing away from it, with HSE06's band edges, in eV", "methods_and_checks": ["Each is a shorted, periodic stack at 0 K, relaxed in r²SCAN+rVV10 in VASP from one domain, with interfaces that the learned potential PET-MAD proposed. The other methods are single points on that structure. The electrodes are strained onto the film, by amounts and in cells that can differ between members. An alloy is one ordered arrangement. A stack with an electrode of pure Fe, Co or Ni has collinear spin, and any other has no spin, even if it's magnetic. A barrier is the distance from the Fermi level to the film's band edge, extrapolated to its outermost cations along the straight line of the electrostatic potential at its middle's atoms, whose slope is the field. In a polar (001) fluorite that line is fitted with a tail from each face, which falls to 31% a plane, so its field is the one that the middle would have without the faces' distortions. The values with HSE06's edges are r²SCAN+rVV10's, moved by HSE06's shift of the edge in the film's bulk, so for one bulk their changes are r²SCAN+rVV10's own. These ideal interfaces miss our marks against measured ones, which are rough, oxidised and full of defects. Our 52 barriers with HSE06's edges are a mean of 0.6 eV (28%) off, counting three that we couldn't calculate as wholly wrong, and their changes between electrodes 0.47 eV (94%), with 71% of signs right. In GaN the Fermi level always came out too near the valence band, by up to 1.2 eV. In our own tests, HSE06 in the whole stack differed from its edges alone by a mean of 0.15 eV, and by up to 0.7 (25%). An electrode twice as thick moved two stacks' barriers by up to 0.07 eV (3%), and Quantum ESPRESSO matched VASP's PBEsol barriers to a mean of 0.01 eV (under 1%). Faces of nearly the same energy can have very different barriers, and the search can miss a lower one. Between HfO₂, Hf₀.₅Zr₀.₅O₂ and ZrO₂ on one electrode, beyond the usual shift between those films, 30% of the barriers differed by over 0.25 eV (14% of their mean), and the worst by 2.5 eV, which can reverse the change on switching. So such a difference may come from the face that was found, and not from the film or electrode."], "members": [{"member": "AlN", "note": "Its cell has 75 Å², with an electrode strained by up to 4%.", "HSE06's edges on r²SCAN+rVV10's line-up": 2.87}, {"member": "Al₀.₈₆B₀.₁₄N", "note": "Its cell has 56 Å², with an electrode strained by up to 4%. The film is reconstructed at the face that the polarisation points towards, which can move a barrier by several tenths of an eV.", "HSE06's edges on r²SCAN+rVV10's line-up": 3.14}]}, {"quantity": "the electron barrier at the top electrode, with the polarisation pointing away from it, in eV", "methods_and_checks": ["Each is a shorted, periodic stack at 0 K, relaxed in r²SCAN+rVV10 in VASP from one domain, with interfaces that the learned potential PET-MAD proposed. The other methods are single points on that structure. The electrodes are strained onto the film, by amounts and in cells that can differ between members. An alloy is one ordered arrangement. A stack with an electrode of pure Fe, Co or Ni has collinear spin, and any other has no spin, even if it's magnetic. A barrier is the distance from the Fermi level to the film's band edge, extrapolated to its outermost cations along the straight line of the electrostatic potential at its middle's atoms, whose slope is the field. In a polar (001) fluorite that line is fitted with a tail from each face, which falls to 31% a plane, so its field is the one that the middle would have without the faces' distortions. These ideal interfaces miss our marks against measured ones, which are rough, oxidised and full of defects. Our 52 barriers with HSE06's edges are a mean of 0.6 eV (28%) off, counting three that we couldn't calculate as wholly wrong, and their changes between electrodes 0.47 eV (94%), with 71% of signs right. In GaN the Fermi level always came out too near the valence band, by up to 1.2 eV. In our own tests, HSE06 in the whole stack differed from its edges alone by a mean of 0.15 eV, and by up to 0.7 (25%). An electrode twice as thick moved two stacks' barriers by up to 0.07 eV (3%), and Quantum ESPRESSO matched VASP's PBEsol barriers to a mean of 0.01 eV (under 1%). Faces of nearly the same energy can have very different barriers, and the search can miss a lower one. Between HfO₂, Hf₀.₅Zr₀.₅O₂ and ZrO₂ on one electrode, beyond the usual shift between those films, 30% of the barriers differed by over 0.25 eV (14% of their mean), and the worst by 2.5 eV, which can reverse the change on switching. So such a difference may come from the face that was found, and not from the film or electrode."], "members": [{"member": "AlN", "note": "Its cell has 75 Å², with an electrode strained by up to 4%.", "r²SCAN+rVV10": 2.78, "PBEsol": 2.28, "LDA": 2.38, "RPBE": 2.36, "TASK": 3.6}, {"member": "Al₀.₈₆B₀.₁₄N", "note": "Its cell has 56 Å², with an electrode strained by up to 4%. The film is reconstructed at the face that the polarisation points towards, which can move a barrier by several tenths of an eV.", "r²SCAN+rVV10": 3.02, "PBEsol": 2.54, "LDA": 2.63, "RPBE": 2.61, "TASK": 3.81}], "agreement": {"margin": 0.05, "all methods": {"on_each_member's_sign": {"agree": 2, "disagree": 0}, "on_each_pair's_order": {"agree": 1, "disagree": 0}}, "PBEsol against r²SCAN+rVV10": {"on_each_member's_sign": {"agree": 2, "disagree": 0}, "on_each_pair's_order": {"agree": 1, "disagree": 0}, "mean_difference": -0.49, "mean_absolute_difference_as_percent_of_the_mean_size": 16.9, "mean_absolute_difference_in_changes_between_members_as_percent_of_their_mean_size": 8.3}, "LDA against r²SCAN+rVV10": {"on_each_member's_sign": {"agree": 2, "disagree": 0}, "on_each_pair's_order": {"agree": 1, "disagree": 0}, "mean_difference": -0.395, "mean_absolute_difference_as_percent_of_the_mean_size": 13.6, "mean_absolute_difference_in_changes_between_members_as_percent_of_their_mean_size": 4.2}, "RPBE against r²SCAN+rVV10": {"on_each_member's_sign": {"agree": 2, "disagree": 0}, "on_each_pair's_order": {"agree": 1, "disagree": 0}, "mean_difference": -0.415, "mean_absolute_difference_as_percent_of_the_mean_size": 14.3, "mean_absolute_difference_in_changes_between_members_as_percent_of_their_mean_size": 4.2}, "TASK against r²SCAN+rVV10": {"on_each_member's_sign": {"agree": 2, "disagree": 0}, "on_each_pair's_order": {"agree": 1, "disagree": 0}, "mean_difference": 0.805, "mean_absolute_difference_as_percent_of_the_mean_size": 27.8, "mean_absolute_difference_in_changes_between_members_as_percent_of_their_mean_size": 12.5}}}, {"quantity": "the upward polarisation in the film's middle, as a share of the bulk's at the same strain, after relaxing from the upward state", "methods_and_checks": ["Each is a shorted, periodic stack at 0 K, relaxed in r²SCAN+rVV10 in VASP from one domain, with interfaces that the learned potential PET-MAD proposed. The other methods are single points on that structure. The electrodes are strained onto the film, by amounts and in cells that can differ between members. An alloy is one ordered arrangement. A stack with an electrode of pure Fe, Co or Ni has collinear spin, and any other has no spin, even if it's magnetic. The barriers' changes on switching also miss our mark. Eight are a mean of 0.7 eV (130%) from measured ones, which is worse than guessing no change. SrRuO₃'s screening length on BaTiO₃ is 2.1 and 3.4 times two measured ones. An electrode twice as thick moved two stacks' changes by 0.05 eV (14 and 10%). Faces of nearly the same energy can have very different barriers, and the search can miss a lower one. Between HfO₂, Hf₀.₅Zr₀.₅O₂ and ZrO₂ on one electrode, beyond the usual shift between those films, 30% of the barriers differed by over 0.25 eV (14% of their mean), and the worst by 2.5 eV, which can reverse the change on switching. So such a difference may come from the face that was found, and not from the film or electrode."], "members": [{"member": "AlN", "note": "Its cell has 75 Å², with an electrode strained by up to 4%.", "r²SCAN+rVV10": 0.99}, {"member": "Al₀.₈₆B₀.₁₄N", "note": "Its cell has 56 Å², with an electrode strained by up to 4%. The film is reconstructed at the face that the polarisation points towards, which can move a barrier by several tenths of an eV.", "r²SCAN+rVV10": 0.99}]}, {"quantity": "the top electrode's electron barrier with the polarisation pointing away from it, less that with it pointing towards it, in eV", "methods_and_checks": ["Each is a shorted, periodic stack at 0 K, relaxed in r²SCAN+rVV10 in VASP from one domain, with interfaces that the learned potential PET-MAD proposed. The other methods are single points on that structure. The electrodes are strained onto the film, by amounts and in cells that can differ between members. An alloy is one ordered arrangement. A stack with an electrode of pure Fe, Co or Ni has collinear spin, and any other has no spin, even if it's magnetic. A barrier is the distance from the Fermi level to the film's band edge, extrapolated to its outermost cations along the straight line of the electrostatic potential at its middle's atoms, whose slope is the field. In a polar (001) fluorite that line is fitted with a tail from each face, which falls to 31% a plane, so its field is the one that the middle would have without the faces' distortions. A cubic electrode on a perovskite starts from one registry in both polarities, and otherwise each polarity has its own lowest interfaces. A change in their bonding can outweigh the imperfect screening, and reverse the sign. The barriers' changes on switching also miss our mark. Eight are a mean of 0.7 eV (130%) from measured ones, which is worse than guessing no change. SrRuO₃'s screening length on BaTiO₃ is 2.1 and 3.4 times two measured ones. An electrode twice as thick moved two stacks' changes by 0.05 eV (14 and 10%). Faces of nearly the same energy can have very different barriers, and the search can miss a lower one. Between HfO₂, Hf₀.₅Zr₀.₅O₂ and ZrO₂ on one electrode, beyond the usual shift between those films, 30% of the barriers differed by over 0.25 eV (14% of their mean), and the worst by 2.5 eV, which can reverse the change on switching. So such a difference may come from the face that was found, and not from the film or electrode."], "members": [{"member": "AlN", "note": "Its cell has 75 Å², with an electrode strained by up to 4%.", "r²SCAN+rVV10": 0.24, "PBEsol": 0.19, "LDA": 0.21, "RPBE": 0.19, "TASK": 0.29}, {"member": "Al₀.₈₆B₀.₁₄N", "note": "Its cell has 56 Å², with an electrode strained by up to 4%. The film is reconstructed at the face that the polarisation points towards, which can move a barrier by several tenths of an eV.", "r²SCAN+rVV10": 0.74, "PBEsol": 0.62, "LDA": 0.64, "RPBE": 0.63, "TASK": 0.83}], "agreement": {"margin": 0.05, "all methods": {"on_each_member's_sign": {"agree": 2, "disagree": 0}, "on_each_pair's_order": {"agree": 1, "disagree": 0}}, "PBEsol against r²SCAN+rVV10": {"on_each_member's_sign": {"agree": 2, "disagree": 0}, "on_each_pair's_order": {"agree": 1, "disagree": 0}, "mean_difference": -0.085, "mean_absolute_difference_as_percent_of_the_mean_size": 17.3, "mean_absolute_difference_in_changes_between_members_as_percent_of_their_mean_size": 14.0}, "LDA against r²SCAN+rVV10": {"on_each_member's_sign": {"agree": 2, "disagree": 0}, "on_each_pair's_order": {"agree": 1, "disagree": 0}, "mean_difference": -0.065, "mean_absolute_difference_as_percent_of_the_mean_size": 13.3, "mean_absolute_difference_in_changes_between_members_as_percent_of_their_mean_size": 14.0}, "RPBE against r²SCAN+rVV10": {"on_each_member's_sign": {"agree": 2, "disagree": 0}, "on_each_pair's_order": {"agree": 1, "disagree": 0}, "mean_difference": -0.08, "mean_absolute_difference_as_percent_of_the_mean_size": 16.3, "mean_absolute_difference_in_changes_between_members_as_percent_of_their_mean_size": 12.0}, "TASK against r²SCAN+rVV10": {"on_each_member's_sign": {"agree": 2, "disagree": 0}, "on_each_pair's_order": {"agree": 1, "disagree": 0}, "mean_difference": 0.07, "mean_absolute_difference_as_percent_of_the_mean_size": 14.3, "mean_absolute_difference_in_changes_between_members_as_percent_of_their_mean_size": 8.0}}}, {"quantity": "the top electrode's effective screening length, in Å", "methods_and_checks": ["Each is a shorted, periodic stack at 0 K, relaxed in r²SCAN+rVV10 in VASP from one domain, with interfaces that the learned potential PET-MAD proposed. The other methods are single points on that structure. The electrodes are strained onto the film, by amounts and in cells that can differ between members. An alloy is one ordered arrangement. A stack with an electrode of pure Fe, Co or Ni has collinear spin, and any other has no spin, even if it's magnetic. A barrier is the distance from the Fermi level to the film's band edge, extrapolated to its outermost cations along the straight line of the electrostatic potential at its middle's atoms, whose slope is the field. In a polar (001) fluorite that line is fitted with a tail from each face, which falls to 31% a plane, so its field is the one that the middle would have without the faces' distortions. The effective screening length is ε₀ times the barrier's change on switching, over the displacement field's. A cubic electrode on a perovskite starts from one registry in both polarities, and otherwise each polarity has its own lowest interfaces. A change in their bonding can outweigh the imperfect screening, and reverse the sign. The barriers' changes on switching also miss our mark. Eight are a mean of 0.7 eV (130%) from measured ones, which is worse than guessing no change. SrRuO₃'s screening length on BaTiO₃ is 2.1 and 3.4 times two measured ones. An electrode twice as thick moved two stacks' changes by 0.05 eV (14 and 10%). Faces of nearly the same energy can have very different barriers, and the search can miss a lower one. Between HfO₂, Hf₀.₅Zr₀.₅O₂ and ZrO₂ on one electrode, beyond the usual shift between those films, 30% of the barriers differed by over 0.25 eV (14% of their mean), and the worst by 2.5 eV, which can reverse the change on switching. So such a difference may come from the face that was found, and not from the film or electrode."], "members": [{"member": "AlN", "note": "Its cell has 75 Å², with an electrode strained by up to 4%.", "r²SCAN+rVV10": 0.008}, {"member": "Al₀.₈₆B₀.₁₄N", "note": "Its cell has 56 Å², with an electrode strained by up to 4%. The film is reconstructed at the face that the polarisation points towards, which can move a barrier by several tenths of an eV.", "r²SCAN+rVV10": 0.024}]}, {"quantity": "the field along the polarisation, in MV/cm", "methods_and_checks": ["Each is a shorted, periodic stack at 0 K, relaxed in r²SCAN+rVV10 in VASP from one domain, with interfaces that the learned potential PET-MAD proposed. The other methods are single points on that structure. The electrodes are strained onto the film, by amounts and in cells that can differ between members. An alloy is one ordered arrangement. A stack with an electrode of pure Fe, Co or Ni has collinear spin, and any other has no spin, even if it's magnetic. A barrier is the distance from the Fermi level to the film's band edge, extrapolated to its outermost cations along the straight line of the electrostatic potential at its middle's atoms, whose slope is the field. In a polar (001) fluorite that line is fitted with a tail from each face, which falls to 31% a plane, so its field is the one that the middle would have without the faces' distortions. A cubic electrode on a perovskite starts from one registry in both polarities, and otherwise each polarity has its own lowest interfaces. A change in their bonding can outweigh the imperfect screening, and reverse the sign. The barriers' changes on switching also miss our mark. Eight are a mean of 0.7 eV (130%) from measured ones, which is worse than guessing no change. SrRuO₃'s screening length on BaTiO₃ is 2.1 and 3.4 times two measured ones. An electrode twice as thick moved two stacks' changes by 0.05 eV (14 and 10%). Faces of nearly the same energy can have very different barriers, and the search can miss a lower one. Between HfO₂, Hf₀.₅Zr₀.₅O₂ and ZrO₂ on one electrode, beyond the usual shift between those films, 30% of the barriers differed by over 0.25 eV (14% of their mean), and the worst by 2.5 eV, which can reverse the change on switching. So such a difference may come from the face that was found, and not from the film or electrode."], "members": [{"member": "AlN", "note": "Its cell has 75 Å², with an electrode strained by up to 4%.", "r²SCAN+rVV10": -1.38, "PBEsol": -1.1, "LDA": -1.19, "RPBE": -1.07, "TASK": -1.69}, {"member": "Al₀.₈₆B₀.₁₄N", "note": "Its cell has 56 Å², with an electrode strained by up to 4%. The film is reconstructed at the face that the polarisation points towards, which can move a barrier by several tenths of an eV.", "r²SCAN+rVV10": -4.32, "PBEsol": -3.62, "LDA": -3.71, "RPBE": -3.68, "TASK": -4.85}], "agreement": {"margin": 0.3, "all methods": {"on_each_member's_sign": {"agree": 2, "disagree": 0}, "on_each_pair's_order": {"agree": 1, "disagree": 0}}, "PBEsol against r²SCAN+rVV10": {"on_each_member's_sign": {"agree": 2, "disagree": 0}, "on_each_pair's_order": {"agree": 1, "disagree": 0}, "mean_difference": 0.49, "mean_absolute_difference_as_percent_of_the_mean_size": 17.2, "mean_absolute_difference_in_changes_between_members_as_percent_of_their_mean_size": 14.3}, "LDA against r²SCAN+rVV10": {"on_each_member's_sign": {"agree": 2, "disagree": 0}, "on_each_pair's_order": {"agree": 1, "disagree": 0}, "mean_difference": 0.4, "mean_absolute_difference_as_percent_of_the_mean_size": 14.0, "mean_absolute_difference_in_changes_between_members_as_percent_of_their_mean_size": 14.3}, "RPBE against r²SCAN+rVV10": {"on_each_member's_sign": {"agree": 2, "disagree": 0}, "on_each_pair's_order": {"agree": 1, "disagree": 0}, "mean_difference": 0.475, "mean_absolute_difference_as_percent_of_the_mean_size": 16.7, "mean_absolute_difference_in_changes_between_members_as_percent_of_their_mean_size": 11.2}, "TASK against r²SCAN+rVV10": {"on_each_member's_sign": {"agree": 2, "disagree": 0}, "on_each_pair's_order": {"agree": 1, "disagree": 0}, "mean_difference": -0.42, "mean_absolute_difference_as_percent_of_the_mean_size": 14.7, "mean_absolute_difference_in_changes_between_members_as_percent_of_their_mean_size": 7.5}}}]}